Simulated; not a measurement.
{"formula": "SrMg2Ir", "space_group": "Cmcm", "property": "Mössbauer parameters", "of": {"nucleus": "193Ir"}, "method": {"name": "r²SCAN", "program": "dft", "known_error": "These runs use's own PAW data, which differ from the ground state's."}, "notes": ["Spin–orbit coupling is left out, which can move the gradients at and beside Ir. In our tests it moved some heavy elements' by next to nothing, and Bi's in Bi₂Se₃ by over half.", "Where the asymmetry is near 1, the signs and Vzz's axis say little."], "structure": {"cell": {"a": 4.323, "b": 11.097, "c": 8.067}, "sites": [["Sr", "4c", 0, 0.0515, 0.25], ["Mg", "8f", 0, 0.3268, 0.0636], ["Ir", "4c", 0, 0.7678, 0.25]], "relaxed_in": "r²SCAN", "starting_structure": "a calculated one, made by putting other elements into a structure from the Materials Project or the Crystallography Open Database and relaxing it with the learned potential PET-OMat"}, "values": {"sites": {"Ir": {"isomer_shift_mm_per_s": 1.49, "quadrupole_splitting_mm_per_s": 1.22, "Vzz_1e21_V_per_m2": 7.02, "asymmetry": 0.89, "Vzz_axis": "along b"}}}, "ground_state": {"method": "r²SCAN", "program": "dft", "energy_above_hull_meV_per_atom": 0, "magnetic_order": "none"}, "notes_on_the_results": {"notes": ["The parameters are for atoms at rest. Velocities are for the γ ray of 73 keV. The splitting has the sign of eQVzz, for the ground level's tabulated quadrupole moment Q of +751 mb (Stone, IAEA, INDC(NDS)-0833, 2021).", "By Löwdin's projections in the DFT code, Ir's d orbitals hold 8.70 electrons, and dxy + dx²−y² − (dxz + dyz)/2 − dz² is +0.02, with z along the axis of Vzz. These counts move charge from anions to cations, so they compare only between sites with like neighbours, and to about 0.03 electron. A positive imbalance makes Vzz more positive, but uneven p orbitals, which aren't counted, often outweigh it.", "The isomer shift is against Ir metal, from the density at the nucleus by a straight line that is fitted to the measured shifts of 7 sites. So few sites make the known error itself unsure, and five of them are complex ions, which we calculated in salts of our own choice."]}, "run_times": {"this_property": ["r²SCAN single point with electric field gradients (8 atoms, 2,000 k-points): 70 s on 4 vCPUs (Intel Xeon).", "r²SCAN single point with electric field gradients on a coarser k-mesh as a check (8 atoms, 1,024 k-points): 88 s on 4 vCPUs (Intel Xeon).", "r²SCAN single point (8 atoms, 432 k-points): 31 s on 4 vCPUs (AMD EPYC).", "Together these used 13 vCPU-minutes."]}}